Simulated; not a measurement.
{"formula": "Sc4CO3", "space_group": "Pm-3m", "property": "plasma frequency and Fermi velocity", "method": {"name": "r²SCAN", "program": "The DFT code and BoltzTraP2 26.3.1", "known_error": "In our tests on 28 metals, its plasma frequencies missed the measured ones by 13% in the median and were mostly too high, most of all in the magnets Fe and FeSn, at 1.7 and 2.6 times the measured."}, "notes": ["BoltzTraP2 interpolated the bands from 110 irreducible k-points. The sums over the Fermi surface are at 300 K, without spin–orbit coupling. The plasma frequency is Drude's, unscreened. All electrons are taken to have one mean free path λ, which isn't calculated. Correlations that make electrons heavier are left out."], "structure": {"cell": {"a": 4.499}, "sites": [["Sc", "1a", 0, 0, 0], ["Sc", "3c", 0, 0.5, 0.5], ["C", "1b", 0.5, 0.5, 0.5], ["O", "3d", 0.5, 0, 0]], "relaxed_in": "r²SCAN", "starting_structure": "a calculated one from the Alexandria database"}, "values": {"plasma_frequency_eV": 5.03, "rms_fermi_velocity_1e5_m_per_s": 6.13, "resistivity_times_mean_free_path_1e-16_ohm_m2": 12.3}, "ground_state": {"method": "r²SCAN", "program": "dft", "energy_above_hull_meV_per_atom": 28, "magnetic_order": "none"}, "notes_on_the_results": {"notes": ["On their own k-mesh, these sums have 0.29 states per eV and atom at the Fermi level."]}, "run_times": {"this_property": ["r²SCAN single point with band energies, 2 runs (8 atoms, 500 k-points): 9 s (bands at 110 k-points) and 10 s (bands at 44 k-points) on 4 vCPUs (AMD EPYC).", "r²SCAN single point with band energies (8 atoms, 500 k-points, bands at 320 k-points): 7 s on 16 vCPUs (AMD EPYC).", "BoltzTraP2, band interpolation and Boltzmann transport, 2 runs (8 atoms, 4 bands): 6 s (44 irreducible k-points) and 7 s (110 irreducible k-points) on 4 vCPUs (AMD EPYC).", "Together these used 4.0 vCPU-minutes."]}}